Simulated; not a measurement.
{"material": "amorphous Sb₃₄Ge₁₈Se₂₅Te₂₃", "family": "selector and phase-change alloys", "design": {"base": "Sb", "second": "Te", "second_percent": 23, "third": "Ge", "third_percent": 18, "fourth": "Se", "fourth_percent": 25}, "nominal_atomic_percent": {"Ge": 18.0, "Sb": 34.0, "Se": 25.0, "Te": 23.0}, "method": "One cell of this glass, which learned potentials quenched from the melt and DFT then relaxed. One cell's values scatter about the glass's. The melts were cooled under a load, which was chosen to bring six trial glasses near their measured densities. So fast a quench leaves more disorder than a real glass has, and the composition may really crystallise or unmix. VASP then calculated the cells in r²SCAN+rVV10 at one k-point, without spin. A cell counts as relaxed if no force is over 0.15 eV/Å. A learned potential proposes how the ions follow a strain or a field, and directions in which it slides are pinned. That can leave one cell's modulus a fifth too high. The moduli are Voigt's averages, an upper bound. Neighbours are counted within 0.4 Å of the sum of their covalent radii but not across four-membered rings, and their means are over the atoms. The mean bond length averages each kind of bond's median. The formation energy is from the elements' crystals and molecules, whose runs had their own cutoff and k-meshes, with no correction. The electrons' responses are plain r²SCAN's. The spectrum is of independent electrons on a finer mesh, with the empty bands raised by HSE06's shift. Tauc's line is fitted where α is 100,000 to 400,000 per cm. The index is at 1550 nm, from that spectrum alone. The index leaves out the defects' absorption, below the Tauc gap or under 0.25 eV in r²SCAN. A nearly gapless cell's index can be a fifth from the others'.", "check_against_measurements": {"summary": "Against measurements on chalcogenide films and glasses, this method's mean error, and its root-mean-square error in a change, were: density 3% low and 4% (32 cases, and 1 with no value); Young's modulus 14% low and 20% (32 cases); index 7% high and 11% (18 cases); dielectric constant κ 4% high and 24% (8 cases, and 2 with no value); Tauc gap 22% low and 29% (27 cases). Over amorphous materials of all sorts, they were 1% high and 2% for 50 bond lengths, and 1% high and 13% for 53 coordination numbers. Between like materials the Tauc gap did no better than predicting no change. There were too few cases to judge dielectric constant κ. No formation energy or thermal conductivity was compared.", "properties": {"density": {"bar": "met", "least_change_taken_as_resolved": "10%"}, "Young's modulus": {"bar": "missed, with an error in a change of 20%, against a bar of 13% and 44% for predicting no change", "least_change_taken_as_resolved": "22%"}, "refractive index": {"bar": "missed, with an error in a change of 11%, against a bar of 3.5% and 22% for predicting no change", "least_change_taken_as_resolved": "13%"}, "mean bond length": {"bar": "missed, with an error in a change of 2.7% among films, against a bar of 2% and 22% for predicting no change", "least_change_taken_as_resolved": "4%"}, "mean coordination number": {"bar": "missed, with an error in a change of 13% (15% among films), against a bar of 10% and 69% for predicting no change", "least_change_taken_as_resolved": "17%"}}, "failed": {"Tauc gap, between like materials": "an error in a change of 29%, against a bar of 9% and 24% for predicting no change"}}, "atoms_in_the_cell": {"Ge": 18, "Sb": 34, "Se": 25, "Te": 23}, "density_g_per_cm3": 5.514, "youngs_modulus_gpa": 24.091, "mean_coordination": 2.78, "mean_bond_length_angstrom": 2.715, "formation_energy_ev_per_atom": -0.043, "refractive_index": 4.161, "tauc_gap_ev": 0.823, "bulk_modulus_gpa": 18.346, "shear_modulus_gpa": 9.402, "hse06_gap_between_levels_at_gamma_ev": 1.072, "failures": ["It gave no response to a field. Its Born charges missed their sum rule by over 0.1 e an atom, as a stalled run's can, and it is left out."], "structure_from_the_learned_potential": {"cubic_cell_side_angstrom": 14.489, "positions_angstrom": {"Ge": [[12.655, 7.781, 9.753], [14.087, 13.926, 7.988], [4.898, 10.661, 12.551], [7.597, 3.106, 8.691], [2.513, 13.325, 10.134], [7.386, 1.428, 6.21], [8.383, 11.225, 14.441], [6.626, 1.934, 11.427], [4.757, 11.423, 8.045], [13.247, 5.406, 3.417], [11.511, 1.703, 0.18], [11.573, 10.152, 3.677], [10.214, 5.313, 0.109], [9.755, 8.265, 2.134], [4.168, 12.647, 13.943], [1.062, 7.785, 7.268], [0.471, 1.087, 4.424], [5.649, 11.496, 10.347]], "Sb": [[10.553, 1.9, 3.847], [8.885, 12.084, 4.682], [11.936, 12.546, 14.04], [10.617, 8.498, 8.124], [9.262, 8.677, 10.701], [13.748, 14.315, 12.532], [11.829, 8.501, 13.535], [0.515, 12.104, 3.067], [5.698, 8.835, 1.272], [5.468, 1.86, 0.606], [8.576, 11.571, 7.911], [7.433, 6.301, 7.47], [3.466, 0.928, 2.528], [14.305, 10.14, 6.609], [3.416, 1.65, 12.988], [13.285, 3.774, 7.134], [1.651, 9.228, 0.007], [7.771, 8.451, 5.541], [5.673, 6.106, 11.377], [5.929, 12.367, 4.788], [3.922, 4.766, 9.445], [12.923, 3.908, 13.774], [0.352, 7.688, 3.54], [0.973, 3.734, 0.672], [1.397, 0.929, 0.435], [11.181, 2.37, 10.793], [1.539, 7.458, 10.685], [8.909, 14.244, 2.721], [4.654, 5.888, 6.837], [11.086, 6.513, 11.531], [7.126, 5.314, 2.924], [6.674, 8.072, 9.546], [3.185, 1.055, 6.74], [3.156, 3.715, 3.349]], "Se": [[1.631, 2.93, 5.684], [1.79, 13.685, 5.679], [13.636, 3.21, 11.409], [1.553, 6.324, 5.445], [12.616, 8.584, 5.345], [7.695, 10.255, 2.238], [4.773, 13.736, 10.693], [9.474, 6.994, 4.229], [11.771, 6.421, 1.691], [2.427, 11.555, 8.551], [6.917, 9.516, 13.237], [8.11, 6.72, 0.796], [3.468, 8.672, 12.522], [3.102, 8.05, 8.517], [5.191, 9.966, 6.288], [6.66, 0.525, 3.931], [5.642, 13.462, 7.155], [14.278, 6.239, 8.765], [11.113, 11.035, 8.002], [13.675, 3.175, 2.801], [5.17, 2.479, 9.332], [11.907, 5.116, 5.411], [8.358, 1.074, 9.852], [14.338, 9.429, 10.254], [8.927, 3.134, 5.41]], "Te": [[14.329, 7.168, 13.308], [12.811, 1.102, 6.224], [12.157, 14.236, 9.993], [1.464, 1.093, 9.201], [12.425, 14.488, 1.938], [4.994, 4.662, 1.038], [9.436, 2.967, 1.353], [5.372, 3.646, 5.16], [3.798, 11.015, 1.609], [9.44, 14.01, 6.756], [10.109, 0.096, 13.146], [10.888, 4.126, 8.603], [5.504, 7.511, 3.962], [6.718, 13.33, 14.201], [2.501, 7.118, 1.638], [1.905, 10.206, 4.658], [8.154, 12.054, 10.65], [13.472, 10.161, 1.581], [11.641, 10.701, 11.786], [7.906, 4.398, 11.246], [2.543, 4.282, 12.654], [12.753, 12.389, 4.773], [1.065, 12.268, 12.016]]}}, "structure_relaxed_by_dft": {"cubic_cell_side_angstrom": 14.61, "positions_angstrom": {"Ge": [[12.757, 7.801, 9.706], [14.447, 13.954, 7.69], [4.754, 10.717, 12.584], [7.652, 3.099, 8.81], [2.548, 13.472, 10.13], [7.451, 1.6, 6.3], [8.293, 11.31, 14.509], [6.65, 1.963, 11.581], [4.835, 11.51, 8.058], [13.511, 5.392, 3.566], [11.617, 1.597, 0.163], [11.704, 10.142, 3.919], [10.541, 5.463, 0.215], [9.79, 8.461, 2.105], [4.067, 12.691, 14.035], [1.187, 7.884, 7.315], [0.209, 1.217, 4.258], [5.639, 11.569, 10.396]], "Sb": [[10.61, 2.088, 3.857], [9.162, 12.362, 4.78], [12.033, 12.646, 14.041], [10.66, 8.66, 8.221], [9.276, 8.673, 10.816], [13.859, 14.499, 12.561], [11.772, 8.496, 13.48], [0.451, 12.117, 2.992], [5.721, 8.84, 1.25], [5.627, 1.917, 0.83], [8.588, 11.74, 8.058], [7.692, 6.318, 7.502], [3.513, 1.104, 2.673], [14.541, 10.236, 6.701], [3.633, 1.554, 13.259], [13.399, 3.65, 7.3], [1.5, 9.269, 14.604], [7.864, 8.529, 5.601], [5.7, 6.178, 11.435], [6.138, 12.487, 4.796], [3.992, 4.816, 9.459], [13.075, 3.895, 13.921], [0.439, 7.75, 3.607], [1.041, 3.768, 0.641], [1.521, 0.931, 0.556], [11.238, 2.415, 10.984], [1.516, 7.424, 10.767], [9.031, 14.476, 2.791], [4.894, 5.954, 6.939], [11.171, 6.499, 11.451], [7.337, 5.452, 2.947], [6.754, 8.081, 9.546], [3.086, 1.119, 6.66], [3.16, 3.906, 3.408]], "Se": [[1.509, 2.98, 5.572], [1.651, 13.783, 5.805], [13.72, 3.343, 11.509], [1.883, 6.549, 5.463], [12.842, 8.606, 5.555], [7.726, 10.258, 2.255], [4.832, 13.86, 10.664], [9.597, 7.149, 4.229], [12.037, 6.484, 1.899], [2.504, 11.564, 8.701], [6.812, 9.629, 13.337], [8.275, 6.79, 0.796], [3.339, 8.697, 12.552], [3.132, 8.079, 8.719], [5.222, 10.033, 6.32], [6.722, 0.545, 4.111], [5.621, 13.588, 7.125], [14.39, 6.306, 8.647], [11.147, 11.209, 8.142], [13.765, 3.139, 2.758], [5.205, 2.5, 9.438], [12.116, 5.048, 5.52], [8.433, 1.101, 10.049], [14.441, 9.412, 10.322], [8.913, 3.309, 5.376]], "Te": [[14.306, 7.208, 13.4], [12.825, 1.078, 6.21], [12.3, 14.491, 10.134], [1.473, 1.119, 9.156], [12.286, 14.505, 2.074], [5.138, 4.745, 1.111], [9.613, 3.103, 1.28], [5.313, 3.662, 5.295], [3.763, 10.992, 1.522], [9.461, 14.218, 6.925], [10.063, 14.592, 13.366], [10.923, 3.963, 8.637], [5.632, 7.551, 3.986], [6.576, 13.394, 14.471], [2.462, 7.188, 1.613], [1.948, 10.336, 4.65], [8.175, 12.064, 10.805], [13.506, 10.145, 1.654], [11.749, 10.826, 11.814], [7.896, 4.433, 11.417], [2.726, 4.162, 12.85], [12.937, 12.408, 4.838], [0.928, 12.393, 11.865]]}}, "run_times": ["melt and quench on a learned NEP in LAMMPS, and an anneal on PET-MAD-S 1.6, 6 runs (100 atoms): 1,168 to 1,595 s each on 4 vCPUs (AMD EPYC).", "r²SCAN+rVV10 relaxation in VASP, 6 runs (100 atoms): 509 to 1,311 s each on 16 vCPUs (AMD EPYC).", "r²SCAN response to a field in VASP, 4 runs (100 atoms): 1,933 to 7,888 s each on 16 vCPUs (AMD EPYC, Intel Xeon).", "r²SCAN+rVV10 force constants in VASP, 2 runs (100 atoms): 671 to 776 s each on 16 vCPUs (AMD EPYC).", "r²SCAN+rVV10 elastic constants in VASP, 6 runs (100 atoms): 853 to 1,442 s each on 16 vCPUs (AMD EPYC, Intel Xeon).", "HSE06 levels in VASP, 4 runs (100 atoms): 168 to 261 s each on 16 vCPUs (AMD EPYC, Intel Xeon).", "r²SCAN optical spectrum in VASP, 4 runs (100 atoms): 392 to 793 s each on 16 vCPUs (AMD EPYC, Intel Xeon)."]}